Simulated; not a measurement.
{"formula": "FePd9Sn2", "space_group": "P4/mmm", "property": "Mössbauer parameters", "of": {"nucleus": "119Sn"}, "method": {"name": "r²SCAN", "program": "dft", "known_error": "In our tests its isomer shifts missed 27 measured ones by 0.12 mm/s on average, and its splittings were typically a quarter off, and too large for tin(II)."}, "notes": ["The parameters are for atoms at rest. Velocities are for the γ ray of 23.87 keV. The splitting has the sign of eQVzz, for the excited level's tabulated quadrupole moment Q of −132 mb (Stone, IAEA, INDC(NDS)-0833, 2021).", "The hyperfine field rests on the calculated magnetic order, leaves out its orbital and dipolar parts, and isn't given as a value. At Sb in Pd₂MnSb it was 15% too large (Phys. Rev. C 13, OSTI 7362589).", "The isomer shift is against CaSnO₃ or SnO₂, from the density at the nucleus by a straight line that is fitted to the measured shifts of 27 sites. How well it ranks similar crystals hasn't been tested.", "Spin–orbit coupling is left out, which can move the gradients at and beside Sn. In our tests it moved some heavy elements' by next to nothing, and Bi's in Bi₂Se₃ by over half.", "The gradients are those of the magnetic state, whose order, uneven filling of the orbitals or slight distortion can give a site a gradient or an asymmetry that the structure's symmetry forbids.", "The remaining notes are on the crystal's structure and ground state.", "r²SCAN puts the magnetic metals Cr, Fe and Co too low in energy beside many of their compounds, so one that has been made can seem unstable, most of all where that element is among its competing phases.", "r²SCAN can give a metal moments that are too large, or that the real one lacks, and can choose the wrong order."], "values": {"sites": {"Sn": {"isomer_shift_mm_per_s": 1.66, "quadrupole_splitting_mm_per_s": 0.02, "Vzz_1e21_V_per_m2": -0.192, "asymmetry": 0, "Vzz_axis": "along c", "contact_hyperfine_field_T": null}}}, "structure": {"cell": {"a": 3.969, "c": 11.799}, "sites": [["Fe", "1a", 0, 0, 0], ["Pd", "1c", 0.5, 0.5, 0], ["Pd", "2e", 0, 0.5, 0.5], ["Pd", "2h", 0.5, 0.5, 0.3299], ["Pd", "4i", 0, 0.5, 0.1575], ["Sn", "2g", 0, 0, 0.3281]], "relaxed_in": "r²SCAN", "starting_structure": "a calculated one from the Alexandria database"}, "ground_state": {"method": "r²SCAN", "program": "dft", "energy_above_hull_meV_per_atom": 17, "magnetic_order": "ferromagnetic"}, "notes_on_the_results": {"notes": ["At Sn the calculation gives a contact hyperfine field of +4.8 T, counted as positive along the crystal's net spin moment.", "By Löwdin's projections, Sn's valence shell holds 1.41 s and 2.51 p electrons, of which the p orbital along the axis of Vzz holds 0.85 electrons, and the two across it 0.83 each on average. These counts move charge from anions to cations, so they compare only between sites with like neighbours, and to about 0.03 electron. In our tests an imbalance of under 0.2 electron followed the gradient poorly. In a few test crystals an s electron was worth about +3.6 mm/s of shift, and a p electron −0.4."]}, "run_times": {"this_property": ["r²SCAN single point with electric field gradients, 2 runs (12 atoms, spin-polarised): 36 s (486 k-points) and 58 s (1,014 k-points) on 16 vCPUs (AMD EPYC).", "r²SCAN single point (12 atoms, 648 k-points, spin-polarised): 41 s on 16 vCPUs (AMD EPYC).", "Together these used 36 vCPU-minutes."]}}